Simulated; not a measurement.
{"formula": "ScBr3", "space_group": "C2/m", "property": "orbital make-up of the electronic states", "method": {"name": "r²SCAN+rVV10, with Löwdin's projections of the states", "program": "our DFT code", "known_error": "In our tests on 61 crystals, our DFT code and VASP agreed within 0.05 eV on a centre and 1 point on a share nine times in ten, but another choice of orbitals often changes a share by 10 to 60% of itself, and typically moves a centre by 0.1 eV, or by 0.3 for an early metal's d and 0.7 for a metal's p."}, "notes": ["Our DFT code projects the states on free atoms' orbitals, made orthogonal by Löwdin's method, and our own script averages over energy, so counts and shares are approximate.", "A shell's centre is the mean energy of the middle 80% of its filled states, over all its element's atoms, and its marks are the means around their 10% and 90% points. Its count includes its share of the bonds, so a formally empty shell has one too.", "Energies are from the valence-band top, and states are counted down to −17 eV. A shell may have gaps between its marks, so its centre is a mean and needn't be a level. Weight in a distant band can pull a mark far out, and the centre too.", "The shares of the highest filled and the lowest empty state are means over any states that are degenerate with them. Those within 0.3 eV can differ, since a flatter band nearby can outweigh that state.", "The rest of the states lies in shells that aren't named, such as most elements' outer s, or in no orbital, as between the atoms. Most metals' empty p shells aren't projected on, so their neighbours' counts and shares take in part of that weight.", "The d shell of Sc is wide enough to take in part of the neighbours' states, so its weight in the filled states can be too high.", "These states are calculated without spin–orbit coupling, which would split Br 4p.", "The remaining notes are on the crystal's structure and ground state.", "The gap of a halide in r²SCAN+rVV10 is typically 25 to 35% too narrow, by our tests."], "structure": {"cell": {"a": 6.662, "b": 11.524, "c": 6.663, "beta": 109.31}, "sites": [["Sc", "4g", 0, 0.1665, 0], ["Br", "4i", 0.2281, 0, 0.2448], ["Br", "8j", 0.2457, 0.1748, 0.7592]], "relaxed_in": "r²SCAN+rVV10", "starting_structure": "a calculated one from the Alexandria database"}, "values": {"filled_shells": {"Sc 3d": {"electrons_per_atom": 1.5, "centre_eV": null, "lower_mark_eV": null, "upper_mark_eV": -0.9}, "Br 4p": {"electrons_per_atom": 5.4, "centre_eV": -1.55, "lower_mark_eV": -2.8, "upper_mark_eV": -0.4}}, "shares_within_0.3_eV_of_the_valence_band_top_percent": {"Br 4p": 97, "Sc 3d": 2, "the rest": 1}, "shares_within_0.3_eV_of_the_conduction_band_bottom_percent": {"Sc 3d": 88, "Br 4p": 9, "the rest": 3}, "shares_of_the_highest_filled_state_percent": {"Br 4p": 98, "Sc 3d": 2}, "shares_of_the_lowest_empty_state_percent": {"Sc 3d": 86, "Br 4p": 10, "the rest": 4}}, "ground_state": {"method": "r²SCAN+rVV10", "program": "our DFT code", "energy_above_hull_meV_per_atom": 0, "magnetic_order": "none"}, "notes_on_the_results": {"notes": ["Part of Sc 3d lies far down, among the s bands, which pull its lower mark down to −8.9 eV, and can pull its centre too, which comes out at −2.12 eV, so neither is given as a value."]}, "run_times": {"this_property": ["Our DFT code, r²SCAN+rVV10 single point with density of states (8 atoms, 100 k-points, 900-point k-mesh for the density of states): 28 s on 16 vCPUs (Intel Xeon)."]}}